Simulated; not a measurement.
{"fragment": "Al(C2H5)I", "formula": "AlC2H5I", "face": "Al₃Ti(110)", "about": "Part of a network of reactions for the thermal atomic layer deposition of Al3Ti on itself. The slab was cut from the crystal at rev-vdW-DF2's lattice (a = 3.833, c = 8.610 Å), and is 8.1 Å thick, with its lowest 57% of atoms held and Al outermost. In rev-vdW-DF2 it had the lowest surface energy of 23 endings of 9 low-index faces that aren't polar, each in its smallest cell, at chemical potentials midway between those of the film's equilibria with its two neighbouring solids. In rev-vdW-DF2's tests of this slab with Cl, CO and an adatom, a finer k-mesh than the energies' moved an energy of adsorption by up to 0.03 eV (1.9%), a wider cell (where the site was the same) by 0.007 eV (0.5%), and more held layers by 0.07 eV (4.5%), where the percentages are of those energies' mean size.", "method": "Plane-wave PAW DFT. rev-vdW-DF2 made the structures and vibrations, from starts that learned potentials proposed, and r²SCAN+rVV10, optB88-vdW and RPBE are single points on those structures. optB88-vdW is close kin to rev-vdW-DF2, so their agreement shows little, and RPBE has no dispersion, so it binds large fragments too weakly. A star marks what is adsorbed. Each fragment is alone in its cell on a clean face, where a film that grows is crowded and rough. Energies are electronic, with no zero-point energy unless they say so. The slab is Al66Ti18, with its lowest 48 atoms held, in a cell of 1.40 nm² by 25 Å, with a dipole correction. Its k-mesh is 2×2 shifted for structures and 3×3 shifted for energies, which are extrapolated from a Gaussian smearing of 0.2 eV. Each energy had a search for lower electronic states. rev-vdW-DF2's also tested for a magnet, and the other methods have spin only where it found one. Free molecules and solids were relaxed in rev-vdW-DF2 too, in cells and meshes of their own, and each method has one cutoff for them and the slab. Atoms count as bonded within 1.22 times the sum of their covalent radii plus 0.1 Å, and hollows of different stacking aren't told apart. Wavenumbers are with the slab held still, so by the reduced mass the stretch of a bond to one of its atoms is too low, by up to about half where that atom is much the lighter.", "search": "The learned potential PET-MAD relaxed 112 starts, which were made by docking it at random sites. It then tried 64 changes to the lowest. Another learned potential relaxed 144 more starts. DFT relaxed 5 of the proposed structures.", "known_errors": ["Against 9 binding energies of H, O and small molecules on Ru, Rh and Ir, derived from measurements, the mean absolute error was 0.33 eV (29% of the mean size) in rev-vdW-DF2, 0.49 (43%) in r²SCAN+rVV10, 0.33 (29%) in optB88-vdW and 0.29 (25%) in RPBE. In rev-vdW-DF2, all of them were too strong. RPBE's error is mostly that of NH₃ and two alkanes, which it binds too weakly or not at all. In rev-vdW-DF2, 7 differences between them of over 0.2 eV (0.61 on average) were 25% off, and 100% had the right sign. So rev-vdW-DF2 missed our pass mark (0.2 eV and 25%, with differences under 50% off and 85% right in sign). Trends between faces are barely tested. No measured case had a halogen, a precursor or a large ligand, or was on Mo or a compound.", "In all 26 whole reactions that were checked against tabulated enthalpies (of metal halides, carbonyls and RuO₄), all four methods put the way from the gaseous precursor to the film too far uphill, by a mean 1.6 to 1.9 eV a molecule (47% to 57% of the mean size). Their spread doesn't show this error, and how it's shared among the steps is unknown.", "A random 75 early fragments were searched again, about three times as hard and from another seed. In rev-vdW-DF2 that found a state over 0.1 eV lower (3% of a mean formation energy) in 6 of them, by at most 0.8 eV. The larger ones among them had had about 50 to 65 starts on PET-MAD, where later ones have 112."], "first_starts_that_became_something_else_on_PET-MAD": {"Al(C2H5)* + I*": 17}, "formation_energy_eV": {"reaction": "Al(solid) + 2 CH4(g) + HI(g) → Al(C2H5)I* + 2 H2(g)", "rev-vdW-DF2": -0.99, "r²SCAN+rVV10": -0.94, "optB88-vdW": -1.13, "RPBE": -0.13, "range": "1.00 eV, 125% of their mean size (0.19 eV without RPBE)", "signs": "agree"}, "in_rev-vdW-DF2": {"bonded": "Al to 4 Al and 1 Ti; I to 1 Al", "bonds_to_the_slab_Å": {"Al1–Ti(s)": [2.68], "Al1–Al(s)": [2.82, 2.93, 2.99, 3.05], "I9–Al(s)": [2.79]}, "own_bonds_Å": {"Al1–C2": 1.99, "C2–H3": 1.11, "C2–H4": 1.1, "C2–C5": 1.54, "C5–H6": 1.1, "C5–H7": 1.1, "C5–H8": 1.1, "Al1–I9": 2.83}, "bader_charge_e": -0.5, "bader_charges_e": {"Al1": 0.93, "C2": -0.66, "H3": -0.03, "H4": -0.01, "C5": 0.03, "H6": -0.03, "H7": -0.01, "H8": -0.01, "I9": -0.72}, "work_function_eV": {"clean": 4.3, "with_it": 4.42}, "d_band_centre_of_the_bonded_atoms_when_clean_eV": 1.23, "largest_move_of_a_slab_atom_Å": 0.1, "structure_Å": "Al1 0.00 0.00 1.40; C2 -1.05 0.58 2.99; H3 -2.07 0.84 2.66; H4 -1.16 -0.29 3.66; C5 -0.42 1.76 3.74; H6 -0.33 2.65 3.11; H7 -1.01 2.04 4.63; H8 0.60 1.51 4.10; I9 1.91 -1.56 2.81; Ti(s) 0.23 0.05 -1.27; Al(s) -1.15 -2.14 -0.03; Al(s) 1.61 2.19 0.00; Al(s) 1.65 -2.12 0.09; Al(s) -1.16 2.25 -0.07"}, "run_times": ["a search for a fragment's poses with the learned potential PET-MAD (93 atoms): 525 s on 16 vCPUs (AMD EPYC).", "relaxations with a learned potential, and not DFT (93 atoms): 32 s on one shared H100.", "rev-vdW-DF2 relaxation of a slab, 6 runs (84 to 93 atoms): 22 to 239 s each on 16 vCPUs (AMD EPYC).", "rev-vdW-DF2 single point on a slab, with a search for lower electronic states, 3 runs (84 to 93 atoms): 16 to 582 s each on 16 vCPUs (AMD EPYC, Intel Xeon).", "r²SCAN+rVV10 single point on a slab, with a search for lower electronic states, 2 runs (84 to 93 atoms): 87 to 173 s each on 16 vCPUs (AMD EPYC, Intel Xeon).", "optB88-vdW single point on a slab, with a search for lower electronic states, 2 runs (84 to 93 atoms): 23 to 45 s each on 16 vCPUs (AMD EPYC).", "RPBE single point on a slab, with a search for lower electronic states, 2 runs (84 to 93 atoms): 21 to 182 s each on 16 vCPUs (AMD EPYC, Intel Xeon).", "rev-vdW-DF2 force constants of an adsorbate by finite differences in the DFT code, 2 runs (93 atoms): 433 to 609 s each on 16 vCPUs (AMD EPYC, Intel Xeon)."]}